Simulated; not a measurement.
{"formula": "CaNb2F12", "space_group": "C2", "property": "electric field gradients and quadrupole couplings", "method": {"name": "r²SCAN+rVV10", "program": "dft", "known_error": "In our tests on 74 crystals, 83 quadrupole couplings of various elements lay typically 10% from the measured ones, and within 25% four times in five, though small ones can be far off."}, "notes": ["The gradients are for atoms at rest. Vzz is the tensor's principal value of largest size. A coupling is the size of eQVzz/h, for the isotope's tabulated quadrupole moment Q (Stone, IAEA, INDC(NDS)-0833, 2021). A site's number counts its element's sites in the structure's order.", "The remaining notes are on the crystal's structure and ground state.", "The gap of a halide in r²SCAN+rVV10 is typically 25 to 35% too narrow, by our tests."], "structure": {"cell": {"a": 5.071, "b": 8.723, "c": 9.766, "beta": 100.72}, "sites": [["Ca", "2a", 0, 0, 0], ["Nb", "4c", 0.0998, 0.6659, 0.2802], ["F", "4c", 0.0938, 0.8156, 0.8551], ["F", "4c", 0.1008, 0.5186, 0.8548], ["F", "4c", 0.153, 0.1639, 0.8545], ["F", "4c", 0.1852, 0.6653, 0.6256], ["F", "4c", 0.2081, 0.0067, 0.6257], ["F", "4c", 0.2106, 0.3259, 0.6254]], "relaxed_in": "r²SCAN+rVV10", "starting_structure": "a guess, made by putting other elements into another crystal's structure, and relaxing or resizing it with learned potentials"}, "values": {"sites": {"Ca": {"Vzz_1e21_V_per_m2": -1.6, "asymmetry": 0.12, "isotope": "43Ca", "quadrupole_coupling_size_MHz": 1.58, "highest_NQR_line_MHz": 0.337}, "Nb": {"Vzz_1e21_V_per_m2": 2.94, "asymmetry": 0.25, "Vzz_axis": "at 63° to its shortest bond (to F)", "isotope": "93Nb", "quadrupole_coupling_size_MHz": 22.7, "highest_NQR_line_MHz": 3.77}, "F1": {"Vzz_1e21_V_per_m2": 5.8, "asymmetry": 0.21}, "F2": {"Vzz_1e21_V_per_m2": 5.79, "asymmetry": 0.2}, "F3": {"Vzz_1e21_V_per_m2": 5.89, "asymmetry": 0.19}, "F4": {"Vzz_1e21_V_per_m2": 3.45, "asymmetry": 0.11}, "F5": {"Vzz_1e21_V_per_m2": 2.97, "asymmetry": 0.02}, "F6": {"Vzz_1e21_V_per_m2": 2.96, "asymmetry": 0.12}}}, "ground_state": {"method": "r²SCAN+rVV10", "program": "dft", "energy_above_hull_meV_per_atom": 6, "magnetic_order": "none"}, "notes_on_the_results": {"notes": ["By Löwdin's projections, Nb's d orbitals hold 2.65 electrons, and dxy + dx²−y² − (dxz + dyz)/2 − dz² is +0.03, with z along the axis of Vzz. These counts move charge from anions to cations, so they compare only between sites with like neighbours, and to about 0.03 electron. A positive imbalance makes Vzz more positive, but uneven p orbitals, which aren't counted, often outweigh it.", "The remaining notes are on the crystal's structure and ground state.", "The crystal's relaxation began in space group P1 with 15 atoms in the primitive cell, and ended within 0.03 Å of the higher symmetry of space group C2."]}, "run_times": {"this_property": ["r²SCAN+rVV10 single point with electric field gradients (15 atoms, 192 k-points): 11 s on 16 vCPUs (AMD EPYC).", "r²SCAN+rVV10 single point (15 atoms, 192 k-points): 28 s on 16 vCPUs (AMD EPYC).", "Together these used 10 vCPU-minutes."]}}